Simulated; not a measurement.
{"formula": "AlNb3(PO4)6", "space_group": "R3", "property": "orbital make-up of the electronic states", "method": {"name": "r²SCAN, with Löwdin's projections of the states", "program": "our DFT code", "known_error": "In our tests on 61 crystals, our DFT code and VASP agreed within 0.05 eV on a centre and 1 point on a share nine times in ten, but another choice of orbitals often changes a share by 10 to 60% of itself, and typically moves a centre by 0.1 eV, or by 0.3 for an early metal's d and 0.7 for a metal's p."}, "notes": ["Our DFT code projects the states on free atoms' orbitals, made orthogonal by Löwdin's method, and our own script averages over energy, so counts and shares are approximate.", "A shell's centre is the mean energy of the middle 80% of its filled states, over all its element's atoms, and its marks are the means around their 10% and 90% points. Its count includes its share of the bonds, so a formally empty shell has one too.", "What a shell has below the lowest energy that is counted, as in the 2s bands of N, O and F, is left out, so its count can be short.", "Energies are from the valence-band top, and states are counted down to −12 eV. A shell may have gaps between its marks, so its centre is a mean and needn't be a level. Weight in a distant band can pull a mark far out, and the centre too.", "The shares of the highest filled and the lowest empty state are means over any states that are degenerate with them. Those within 0.3 eV can differ, since a flatter band nearby can outweigh that state.", "The rest of the states lies in shells that aren't named, such as most elements' outer s, or in no orbital, as between the atoms. Most metals' empty p shells aren't projected on, so their neighbours' counts and shares take in part of that weight.", "The remaining notes are on the crystal's structure and ground state.", "In a wide-gap oxide of Ti, V, Nb, Ta, Mo or W, the gap in r²SCAN is typically 0 to 15% below the measured edge of absorption, by our tests."], "values": {"filled_shells": {"Al 3p": {"electrons_per_atom": 0.8, "centre_eV": -5.41, "lower_mark_eV": -7.8, "upper_mark_eV": -2.6}, "Nb 4d": {"electrons_per_atom": 2.5, "centre_eV": -4.71, "lower_mark_eV": -8.4, "upper_mark_eV": -1.9}, "P 3p": {"electrons_per_atom": 1.0, "centre_eV": -5.29, "lower_mark_eV": -7.0, "upper_mark_eV": -2.2}, "O 2p": {"electrons_per_atom": 5.0, "centre_eV": -3.02, "lower_mark_eV": -6.8, "upper_mark_eV": -0.5}}, "shares_within_0.3_eV_of_the_valence_band_top_percent": {"O 2p": 97, "P 3p": 1, "Nb 4d": 1, "the rest": 1}, "shares_within_0.3_eV_of_the_conduction_band_bottom_percent": {"Nb 4d": 69, "O 2p": 20, "P 3p": 5, "the rest": 7}, "shares_of_the_highest_filled_state_percent": {"O 2p": 98, "P 3p": 1, "the rest": 1}, "shares_of_the_lowest_empty_state_percent": {"Nb 4d": 70, "O 2p": 17, "P 3p": 6, "the rest": 7}}, "structure": {"cell": {"a": 8.595, "c": 22.054}, "sites": [["Al", "3a", 0, 0, 0.0007], ["Nb", "3a", 0, 0, 0.2183], ["Nb", "3a", 0, 0, 0.4995], ["Nb", "3a", 0, 0, 0.7163], ["P", "9b", 0.0046, 0.728, 0.1048], ["P", "9b", 0.015, 0.2958, 0.6089], ["O", "9b", 0.0182, 0.1979, 0.2658], ["O", "9b", 0.0413, 0.8443, 0.0506], ["O", "9b", 0.0322, 0.2003, 0.5522], ["O", "9b", 0.036, 0.8299, 0.764], ["O", "9b", 0.1645, 0.697, 0.116], ["O", "9b", 0.1664, 0.4679, 0.3297], ["O", "9b", 0.164, 0.6919, 0.8302], ["O", "9b", 0.1802, 0.4722, 0.6181]], "relaxed_in": "r²SCAN", "starting_structure": "a calculated one from the Materials Project"}, "ground_state": {"method": "r²SCAN", "program": "our DFT code", "energy_above_hull_meV_per_atom": 0, "magnetic_order": "none"}, "run_times": {"this_property": ["Our DFT code, r²SCAN single point with density of states (34 atoms, 4×4×4 k-mesh, 8×8×8 k-mesh for the density of states): 85 s on 16 vCPUs (AMD EPYC)."]}}